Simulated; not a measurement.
{"formula": "ZrPt", "space_group": "Cmcm", "property": "surface energy and work function", "of": {"face": "(0 1 0)", "termination": "Zr, with Pt at 0.51 Å beneath it as cut"}, "method": {"name": "r²SCAN on a slab", "program": "dft", "known_error": "In our r²SCAN tests, work functions were 0.2 eV too low on average and up to 0.7 (37 faces of 16 crystals), and five elements' mean surface energies within 21% of measurement; compounds' are untested."}, "notes": ["The surface stress is rough: in our test on one face of a metal, it went from 0.8 to 1.9 N/m with the mesh and the thickness.", "The cut breaks 27.2 Zr–Zr (3.56 Å) and 13.6 Zr–Pt (2.77 Å) bonds per nm², for the two new faces together.", "The slab is bare and stoichiometric. A learned potential (PET-OMat) chose its cut and starting positions, from which r²SCAN relaxed it. A reconstruction may have been missed, and no other thickness was tried.", "The values leave out spin–orbit coupling."], "structure": {"cell": {"a": 3.441, "b": 10.397, "c": 4.28}, "sites": [["Zr", "4c", 0, 0.1411, 0.25], ["Pt", "4c", 0, 0.4077, 0.25]], "relaxed_in": "r²SCAN", "starting_structure": "a calculated one from the Materials Project", "slab": {"atoms": 12, "thickness_A": 15.6, "surface_cell": {"a": 3.44, "b": 4.28, "gamma": 90.0}}}, "values": {"surface_energy_J_per_m2": 1.73, "work_function_eV": 3.79, "tensile_surface_stress_averaged_over_directions_N_per_m": 2.0, "outer_atoms_move_out_from_slab_middle_A": {"Zr": -0.11}}, "ground_state": {"method": "r²SCAN", "program": "dft", "energy_above_hull_meV_per_atom": 0, "magnetic_order": "none"}, "run_times": {"this_property": ["The learned potential PET-OMat, first guess at the structure, which DFT may not use (4 atoms): 10 s on 4 vCPUs (AMD EPYC).", "The learned potential PET-OMat, screening and relaxations of candidate slabs, 4 runs (at most 112 atoms): from 24 s (1 face) to 2.0 min (12 faces) on 16 vCPUs (AMD EPYC), summing to 3.5 min.", "r²SCAN relaxation in a fixed cell, 3 runs (cell with vacuum): from 13 s (12 atoms, 99 k-points, 5 steps) to 49 s (20 atoms, 66 k-points, 6 steps) on 16 vCPUs (AMD EPYC), summing to 86 s.", "r²SCAN single point, 4 runs: from 10 s (4 atoms, 16×16×16 k-mesh) to 43 s (20 atoms, 128 k-points, cell with vacuum) on 16 vCPUs (AMD EPYC), summing to 99 s.", "r²SCAN single point, 2 runs (4 atoms): 26 s (2,704 k-points) and 45 s (2,560 k-points) on 4 vCPUs (AMD EPYC).", "Together these used 1.9 vCPU-hours.", "These runs were for 3 cuts of its faces together."]}}